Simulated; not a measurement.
{"formula": "ScRh5Ga4", "space_group": "P4/mmm", "property": "electric field gradients and quadrupole couplings", "method": {"name": "r²SCAN", "program": "dft", "known_error": "In our tests on 74 crystals, 83 quadrupole couplings of various elements lay typically 10% from the measured ones, and within 25% four times in five, though small ones can be far off."}, "notes": ["The gradients are for atoms at rest. Vzz is the tensor's principal value of largest size. A coupling is the size of eQVzz/h, for the isotope's tabulated quadrupole moment Q (Stone, IAEA, INDC(NDS)-0833, 2021). A site's number counts its element's sites in the structure's order."], "caution": "Some of these results are doubtful; see the notes after them.", "values": {"sites": {"Sc": {"Vzz_1e21_V_per_m2": 1.25, "asymmetry": 0.0, "isotope": "45Sc", "quadrupole_coupling_size_MHz": 6.65, "highest_NQR_line_MHz": 1.43}, "Rh1": {"Vzz_1e21_V_per_m2": -2.74, "asymmetry": 0.0}, "Rh2": {"Vzz_1e21_V_per_m2": 0.29, "asymmetry": 0.0}, "Rh3": {"Vzz_1e21_V_per_m2": -2.9, "asymmetry": 0.0}, "Ga1": {"Vzz_1e21_V_per_m2": -1.74, "asymmetry": 0.0, "Vzz_axis": "along c", "isotope": "69Ga", "quadrupole_coupling_size_MHz": 7.2, "highest_NQR_line_MHz": 3.6}, "Ga2": {"Vzz_1e21_V_per_m2": 0.17, "asymmetry": 0.0, "Vzz_axis": "along c", "isotope": "69Ga", "quadrupole_coupling_size_MHz": 0.683, "highest_NQR_line_MHz": 0.342}}}, "structure": {"cell": {"a": 3.053, "c": 15.124}, "sites": [["Sc", "1a", 0, 0, 0], ["Rh", "1d", 0.5, 0.5, 0.5], ["Rh", "2h", 0.5, 0.5, 0.1103], ["Rh", "2h", 0.5, 0.5, 0.3048], ["Ga", "2g", 0, 0, 0.2054], ["Ga", "2g", 0, 0, 0.402]], "relaxed_in": "r²SCAN", "starting_structure": "a calculated one from the Alexandria database"}, "ground_state": {"method": "r²SCAN", "program": "dft", "energy_above_hull_meV_per_atom": 63, "magnetic_order": "none"}, "notes_on_the_results": {"notes": ["By Löwdin's projections, Ga1's p orbital along the axis of Vzz holds 0.80 electrons, and the two across it 0.72 each on average; Ga2's p orbital along the axis of Vzz holds 0.72 electrons, and the two across it 0.72 each on average. These counts move charge from anions to cations, so they compare only between sites with like neighbours, and to about 0.03 electron. In our tests an imbalance of under 0.2 electron followed the gradient poorly.", "At Sc, Rh1, Rh2 and Rh3, a coarser mesh of k-points may change the gradient by up to a quarter, or by 0.04 × 10²¹ V/m² where it is small."]}, "run_times": {"this_property": ["r²SCAN single point with electric field gradients (10 atoms, 2,888 k-points): 15 s on 16 vCPUs (AMD EPYC).", "r²SCAN single point with electric field gradients (10 atoms, 1,350 k-points): 40 s on 4 vCPUs (AMD EPYC).", "r²SCAN single point (10 atoms, 676 k-points): 27 s on 4 vCPUs (AMD EPYC).", "Together these used 8.5 vCPU-minutes."]}}